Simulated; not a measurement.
{"formula": "Pr2O2S", "space_group": "P-3m1", "property": "large polarons", "method": {"name": "r²SCAN, by Fröhlich's model and Feynman's solution of it, from the band masses, the Born charges and the vibrations at Γ", "program": "our DFT code", "known_error": "In our tests on six simple semiconductors and halides, the electrons' coupling lay within 20% of the value that follows from measurements in five (listed by Devreese, arXiv:cond-mat/0004497) and was half of it in CuCl (whose measured phonon we took from memory), and holes, edges of d or f bands and compounds of Pb, Bi or Po weren't tested; none of those tests used our PAW files with 4f in the core."}, "notes": ["With 4f held in the core, the band edges are those of the other electrons, and the real crystal may have a 4f level between them.", "Masses are in electron masses, at the polar phonons' energy from each band edge, and α is the Fröhlich coupling. The model leaves out short-range forces, which can trap a carrier whatever its α.", "The remaining notes are on the crystal's structure and ground state.", "Pr is calculated as trivalent, with its 4f electrons held in the core, so their moment and levels are left out. Its PAW file is pslibrary's, regenerated with an added f projector that was set by agreement with VASP.", "Pr's filled 4f level can really lie above the anions' bands, and narrow the gap greatly.", "The gap in r²SCAN is usually too narrow, unless a real 4f level lies inside it."], "structure": {"cell": {"a": 4.014, "c": 6.896}, "sites": [["Pr", "2d", "1/3", "2/3", 0.2803], ["O", "2d", "1/3", "2/3", 0.629], ["S", "1a", 0, 0, 0]], "relaxed_in": "r²SCAN", "starting_structure": "a calculated one from the Materials Project"}, "values": {"electron_frohlich_coupling": 1.68, "electron_polaron_binding_meV": 95, "electron_polaron_mass_m_e": 0.9, "hole_frohlich_coupling": 2.51, "hole_polaron_binding_meV": 143, "hole_polaron_mass_m_e": 2.7, "mean_longitudinal_polar_phonon_meV": 55}, "ground_state": {"method": "r²SCAN", "program": "our DFT code", "energy_above_hull_meV_per_atom": 0, "magnetic_order_without_4f_moments": "none"}, "notes_on_the_results": {"notes": ["ε∞ is 4.89 and ε₀ is 13.6, and 1/ε∞ − 1/ε₀, as a mean over directions, is 0.131. The longitudinal polar modes that screen most lie between 33 and 65 meV.", "Electrons, at K: the conductivity mass is 0.65, and α uses ⟨√m⟩² = 0.66. Summed over the polar modes, α is 1.68, and with a mean phonon of 55 meV the length √(ħ/2mω) is 10.3 Å. The polaron is bound by 95.0 meV, and its mass is 0.90.", "Holes, at A: the conductivity mass is 1.5, and α uses ⟨√m⟩² = 1.5, over 2 bands. Summed over the polar modes, α is 2.51, and with a mean phonon of 55 meV the length √(ħ/2mω) is 6.9 Å. The polaron is bound by 143 meV, and its mass is 2.7. With the band's anisotropy, the coupling is taken to add to the polaron's mass as α = 2.91 would in a round band. The bands' mixing, which is left out, would make the polaron heavier. By direction and band, the masses run from about 0.73 to 7.0 or more, so one mass stands for them only roughly."]}, "run_times": {"this_property": ["Our DFT code, r²SCAN DFPT Γ-point phonons, permittivity and Born charges with their ground state (5 atoms, 144 k-points, 144-point k-mesh for the field's response in a reduced basis, 600-point k-mesh for the sum of the electric susceptibility): 1.8 min on 4 vCPUs (AMD EPYC).", "Our DFT code, r²SCAN single point with band energies, 2 runs (5 atoms, 144 k-points): 7 s (bands at 70 k-points) and 7 s (bands at 56 k-points) on 4 vCPUs (AMD EPYC).", "Together these used 8.3 vCPU-minutes."]}}